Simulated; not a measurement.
{"formula": "NaLa(CO3)2", "space_group": "Pmc2_1", "property": "quasiparticle band gap", "method": {"name": "G₀W₀ from r²SCAN with the DFT code's correction for the incomplete basis and the self-energy's off-diagonal terms, without phonons or spin–orbit coupling, but for the values that name the coupling", "program": "The DFT code, with the basis correction and the off-diagonal terms from", "known_error": "In our tests on 3 compounds of La or Th, G₀W₀ from r²SCAN with the basis correction and the off-diagonal terms missed 3 measured band gaps by 0.4 eV on average (by 7% in the median) and by 0.6 at worst, and was always too wide. Spin–orbit coupling was included in those tests."}, "notes": ["For the gap with spin–orbit coupling, each band edge is moved as the coupling moves it in r²SCAN.", "Excitons absorb light below this gap: by some tens of meV in a covalent semiconductor, by up to several tenths of an eV in an oxide, and by 1 to 4 eV where molecular ions or separate groups, such as NO₂⁻ or VO₄³⁻, hold them.", "Coordinates of k are in the reciprocal axes of the conventional cell."], "structure": {"cell": {"a": 5.171, "b": 6.439, "c": 7.188}, "sites": [["Na", "2a", 0, 0.0231, 0], ["La", "2b", 0.5, 0.365, 0.2986], ["C", "2a", 0, 0.4675, 0.969], ["C", "2b", 0.5, 0.0863, 0.7161], ["O", "2a", 0, 0.3557, 0.3866], ["O", "2b", 0.5, 0.2673, 0.6385], ["O", "4c", 0.2174, 0.3788, 0.0049], ["O", "4c", 0.288, 0.0081, 0.2527]], "relaxed_in": "r²SCAN", "starting_structure": "a calculated one from the Materials Project"}, "values": {"band_gap_eV": 7.98, "gap_type": "indirect", "valence_top_at": "zone-boundary point k = (0, 0.5, 0)", "conduction_bottom_at": "Γ", "least_direct_gap_eV": 8.1, "least_direct_gap_at": "Γ", "numerical_error_eV": 0.26, "quasiparticle_weight_at_valence_top": 0.79, "quasiparticle_weight_at_conduction_bottom": 0.83, "gap_between_the_same_states_in_r²SCAN_eV": 5.77, "gap_between_the_same_states_with_bare_exchange_eV": 17.3, "band_gap_with_spin_orbit_eV": 7.97, "least_direct_gap_with_spin_orbit_eV": 8.09}, "ground_state": {"method": "r²SCAN", "program": "dft", "energy_above_hull_meV_per_atom": 0, "band_gap_eV": 4.75, "magnetic_order": "none"}, "notes_on_the_results": {"notes": ["G₀W₀ changes the order of the bands at the bottom's k-point: another state there starts 1.02 eV lower in r²SCAN, but G₀W₀ lifts it further.", "On 32 k-points, with the screening and the empty bands cut off at 100 eV, G₀W₀'s gap is an unconverged 8.26 eV between the two states that form the edges with the basis correction, but before the bands mix. Extrapolating the mesh, from 16 and 32 points, changes that by 0.00 eV. The DFT code's own correction for the incomplete basis, taken from two further runs on that finer mesh, one without it and one with it and with the program's own choice of bands and screening cutoff, changes it by +0.30 eV. The self-energy's off-diagonal terms, which let the bands mix, are from one more run on that mesh, with more bands, and change the gap by −0.58 eV. The numerical error is about ±0.26 eV, mostly from the basis. The basis's share of that error isn't measured for this crystal, but is taken as 40% of the correction, and at least 0.25 eV. That of the mixing is taken as 1% of the gap.", "Leaving out phonons usually makes so wide a gap wider than the real one, but G₀W₀ itself can fall short here, and the two errors then partly cancel: against measured gaps with the phonons' narrowing removed, G₀W₀ from r²SCAN (with an extrapolated basis) was 0.3 eV too narrow in MgO and 0.9 in LiF.", "r²SCAN can mix the empty f levels of La with the d levels, which the off-diagonal terms can undo.", "The weights Z, the gaps between the same states and any remark on the bands' order are for the states before they mix.", "The compact f levels of La converge very slowly with the basis in GW, so where they form a band edge, the gap rests on the DFT code's correction for that basis, and may be off by a few tenths of an eV.", "Spin–orbit coupling changes r²SCAN's gap by under 0.02 eV.", "The quasiparticle equation is linearised, but for the off-diagonal terms' effect, which is the difference between its roots with and without them. The weights Z are from the runs without the basis correction.", "The DFT code gives the quasiparticle levels and their correction for the basis, and our own scripts extrapolate them in k-points and interpolate them onto a denser mesh of k-points."]}, "run_times": {"this_property": ["G₀W₀@r²SCAN quasiparticle energies with their ground state (20 atoms, 16 k-points, 608 bands, 100 eV screening cutoff): 2.1 min on 4 vCPUs (Intel Xeon).", "G₀W₀@r²SCAN quasiparticle energies with their ground state (20 atoms, 32 k-points, 608 bands, 100 eV screening cutoff): 66 s on 16 vCPUs (Intel Xeon).", "r²SCAN single point with band energies (20 atoms, 48 k-points, bands at 7 k-points): 14 s on 4 vCPUs (Intel Xeon).", "G₀W₀@r²SCAN quasiparticle energies without the basis correction, with their ground state (20 atoms, 32 k-points, 608 bands, 100 eV screening cutoff): 3.6 min on 4 vCPUs (Intel Xeon).", "G₀W₀@r²SCAN quasiparticle energies with the basis correction, with their ground state (20 atoms, 32 k-points, 428 bands, 100 eV screening cutoff): 3.8 min on 4 vCPUs (Intel Xeon).", "G₀W₀@r²SCAN quasiparticle energies with the basis correction and off-diagonal terms, with their ground state (20 atoms, 32 k-points, 539 bands, 100 eV screening cutoff): 26 min on 4 vCPUs (Intel Xeon).", "r²SCAN+SOC single point with band energies (20 atoms, 48 k-points, with a search for the band edges over many further k-points): 11 s on 16 vCPUs (AMD EPYC).", "Together these used 2.7 vCPU-hours."]}}